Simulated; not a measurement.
{"series": "Cu adatoms on faces of Ir", "what_changes": "the face", "about": "These values are gathered from the members' own records, and the series may have further members that aren't given here. A pair of members is compared in the methods that have both. The methods disagree on it if two put it in opposite orders, each by more than any stated margin, and it's otherwise too close to tell if one is within that margin. Signs are counted likewise. A percentage is null where the mean size is within the margin. Agreement between methods doesn't show that they're right.", "quantities": [{"quantity": "barrier for hopping, in the easiest direction, in eV", "methods_and_checks": ["Plane-wave PAW in the DFT code. Sites and paths were searched on a learned potential that was corrected to each member's first method, and were converged in every semilocal one, while any hybrid's values are single points. A barrier for hopping is the highest saddle on the lowest route that was found from the adatom's lowest site to a copy of it, less that site's energy. On flat faces, mostly of metals, r²SCAN+rVV10's barriers have a median error of 26% against 87 measurements, which misses our mark of 20%."], "members": [{"member": "Ir(100)", "r²SCAN+rVV10": 0.722, "PBEsol": 0.741, "RPBE": 0.587}, {"member": "Ir(110)", "note": "Its own record lists a doubt.", "PBEsol": 0.666, "r²SCAN+rVV10": 0.654, "RPBE": 0.547}, {"member": "Ir(111)", "r²SCAN+rVV10": 0.164, "PBEsol": 0.16, "RPBE": 0.135}], "agreement": {"margin": 0.02, "all methods": {"on_each_member's_sign": {"agree": 3, "disagree": 0}, "on_each_pair's_order": {"agree": 3, "disagree": 0}}, "PBEsol against r²SCAN+rVV10": {"on_each_member's_sign": {"agree": 3, "disagree": 0}, "on_each_pair's_order": {"agree": 3, "disagree": 0}, "mean_difference": 0.009, "mean_absolute_difference_as_percent_of_the_mean_size": 2.3, "mean_absolute_difference_in_changes_between_members_as_percent_of_their_mean_size": 4.1}, "RPBE against r²SCAN+rVV10": {"on_each_member's_sign": {"agree": 3, "disagree": 0}, "on_each_pair's_order": {"agree": 3, "disagree": 0}, "mean_difference": -0.0903, "mean_absolute_difference_as_percent_of_the_mean_size": 17.6, "mean_absolute_difference_in_changes_between_members_as_percent_of_their_mean_size": 19.0}}}, {"quantity": "adsorption energy, in eV", "methods_and_checks": ["Plane-wave PAW in the DFT code. Sites and paths were searched on a learned potential that was corrected to each member's first method, and were converged in every semilocal one, while any hybrid's values are single points. An adsorption energy is from the clean slab and the free atom, and is negative where the atom binds. Against 26 measured adsorption energies of metal atoms, nearly all on metals, r²SCAN+rVV10's median error is 26% (0.53 eV; always guessing the measured median gives 15%), and it binds too strongly in 21. That misses our mark of 10%."], "members": [{"member": "Ir(100)", "r²SCAN+rVV10": -4.459, "PBEsol": -4.354, "RPBE": -3.401}, {"member": "Ir(110)", "note": "Its own record lists a doubt.", "PBEsol": -4.406, "r²SCAN+rVV10": -4.433, "RPBE": -3.378}, {"member": "Ir(111)", "r²SCAN+rVV10": -3.656, "PBEsol": -3.586, "RPBE": -2.747}], "agreement": {"margin": 0.02, "all methods": {"on_each_member's_sign": {"agree": 3, "disagree": 0}, "on_each_pair's_order": {"agree": 2, "disagree": 1}}, "PBEsol against r²SCAN+rVV10": {"on_each_member's_sign": {"agree": 3, "disagree": 0}, "on_each_pair's_order": {"agree": 2, "disagree": 1}, "mean_difference": 0.0673, "mean_absolute_difference_as_percent_of_the_mean_size": 1.6, "mean_absolute_difference_in_changes_between_members_as_percent_of_their_mean_size": 9.7}, "RPBE against r²SCAN+rVV10": {"on_each_member's_sign": {"agree": 3, "disagree": 0}, "on_each_pair's_order": {"agree": 3, "disagree": 0}, "mean_difference": 1.01, "mean_absolute_difference_as_percent_of_the_mean_size": 24.1, "mean_absolute_difference_in_changes_between_members_as_percent_of_their_mean_size": 18.6}}}]}